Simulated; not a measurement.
{"formula": "(C2H10N2)Br2", "space_group": "C2/m", "property": "spin–orbit splittings at the band edges", "method": {"name": "r²SCAN with spin–orbit coupling", "program": "dft", "known_error": "In our tests on 11 semiconductors with no atom heavier than tellurium, r²SCAN's split-off energies were typically 5% under the measured ones (in Carrier and Wei, arXiv:cond-mat/0403409), while its gaps are usually too narrow, and its spin splittings have had only one test against measurement (Sakano et al., arXiv:1205.3005)."}, "notes": ["The bands, and so the gap, were made self-consistent with spin–orbit coupling, with no atom moved.", "The crystal has an inversion, which with time reversal keeps every level twofold, so no band's spins are split.", "Coordinates of k are in the reciprocal axes of the conventional cell.", "The remaining notes are on the crystal's structure and ground state.", "In a crystal of molecules, the gap in r²SCAN+rVV10 was typically 35 to 45% narrower than by G₀W₀ in our tests."], "values": {"r²SCAN_gap_without_the_coupling_eV": 5.18, "r²SCAN_gap_with_the_coupling_eV": 5.08, "valence_top_at": "near k = (0.29, 0, −0.19)", "conduction_bottom_at": "near k = (0.58, 0, 0)", "valence_spin_splitting_meV": 0, "valence_spin_splitting_coefficient_α_eV_Å": 0, "conduction_spin_splitting_meV": 0, "conduction_spin_splitting_coefficient_α_eV_Å": 0}, "structure": {"cell": {"a": 15.102, "b": 4.742, "c": 4.768, "beta": 101.08}, "sites": [["C", "4i", 0.0283, 0, 0.1498], ["H", "4i", 0.1654, 0, 0.3338], ["H", "8j", 0.0154, 0.1875, 0.2683], ["H", "8j", 0.1421, 0.1753, 0.0248], ["N", "4i", 0.1254, 0, 0.1342], ["Br", "4i", 0.3485, 0, 0.328]], "relaxed_in": "r²SCAN+rVV10", "starting_structure": "a measured one from the Crystallography Open Database"}, "ground_state": {"method": "r²SCAN+rVV10", "program": "dft", "energy_above_hull_meV_per_atom": 79, "magnetic_order": "none"}, "notes_on_the_results": {"notes": ["Without the coupling, neither edge is a threefold level that lies clear of the other bands, so no split-off energy is given."]}, "run_times": {"this_property": ["r²SCAN single point (16 atoms, 60 k-points): 7 s on 4 vCPUs (AMD EPYC).", "r²SCAN single point (16 atoms, 243 k-points): 6 s on 16 vCPUs (AMD EPYC).", "r²SCAN single point with band energies (16 atoms, 60 k-points, bands at 116 k-points): 5 s on 16 vCPUs (AMD EPYC).", "r²SCAN single point with band energies, 2 runs (16 atoms, 60 k-points): 6 s (bands at 10 k-points) and 11 s (bands at 44 k-points) on 4 vCPUs (AMD EPYC).", "r²SCAN+SOC single point with band energies (16 atoms, 60 k-points, with a search for the band edges over many further k-points): 7 s on 16 vCPUs (AMD EPYC).", "Together these used 6.4 vCPU-minutes."]}}